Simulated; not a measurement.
{"formula": "AuSn", "space_group": "P6_3/mmc", "property": "dilute substitutional solute", "of": {"solute": "Ge"}, "method": {"name": "r²SCAN supercell, relaxed in a fixed cell and corrected for its strain", "program": "dft", "known_error": "In pure non-magnetic metals, plain r²SCAN missed 22 measured heats of solution by 0.13 eV on average and up to 0.5, 32 changes of volume by 0.6 Å³ and up to 3.8, with transition metals' the worst, and 18 bindings with a vacancy by 0.07 eV and up to 0.2, and all three heats at saturation were 0.3 to 0.7 eV too high; no compound was checked."}, "notes": ["One atom of Ge took the place of one of Sn or Au in a supercell of 48 atoms that repeats every 10.4 Å, and the atoms were relaxed in the fixed cell. Each of two unlike sites was calculated.", "No site between the atoms was calculated. Each relaxation kept its starting symmetry, so a lower form with less would have been missed. Zero-point motion and the entropy of vibrations are left out.", "The values leave out spin–orbit coupling."], "structure": {"cell": {"a": 4.355, "c": 5.602}, "sites": [["Au", "2a", 0, 0, 0], ["Sn", "2c", "1/3", "2/3", 0.25]], "relaxed_in": "r²SCAN", "starting_structure": "a measured one from the Crystallography Open Database"}, "values": {"replaces": "Sn", "heat_of_solution_from_its_element_eV": 0.34, "chemical_potential_of_the_replaced_atom_for_that_heat_from_its_element_eV": -0.26, "heat_of_solution_at_saturation_eV": 0.34, "change_of_volume_Å3_per_solute_atom": -6.2}, "ground_state": {"method": "r²SCAN", "program": "dft", "energy_above_hull_meV_per_atom": 0, "magnetic_order": "none"}, "notes_on_the_results": {"notes": ["Its heat of solution on Sn is 0.34 eV, counted from Ge (space group Fd-3m). That is for the growth of the host that favours the solute most, with a chemical potential, counted from the element at 0 K, of −0.26 eV for Sn, in equilibrium with elemental Au. It would be 0.82 eV on Au, in the growth that favours each. None of the compounds of Ge that were calculated would form first in that growth, so the heat at saturation is the same. The higher that is, the less dissolves.", "Relaxing moves the nearest atoms: 6 Au by 0.09 Å inwards on average. By the cell's stress and the host's bulk modulus, each atom of Ge would shrink the crystal by 6.2 Å³, or 27% of a mean atom's volume. No moment was put on the solute."]}, "run_times": {"this_property": ["Choice of a supercell: 3 s on 16 vCPUs (Intel Xeon).", "r²SCAN single point, 3 runs (4 atoms, 1,536 k-points): 12 to 15 s each on 4 vCPUs (AMD EPYC), summing to 41 s.", "r²SCAN single point, 2 runs (48 atoms, 128 k-points): 65 to 79 s each on 16 vCPUs (AMD EPYC).", "r²SCAN relaxation in a fixed cell, 4 runs (48 atoms, 3×3×3 k-mesh, 4 steps): 23 to 69 s each on 16 vCPUs, summing to 3.0 min.", "Together these used 89 vCPU-minutes.", "Its runs, timed or not, include those on the perfect crystal, but not any shared ones behind its elements' energies and its competing phases."]}}